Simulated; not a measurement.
{"formula": "Zr2WPt", "space_group": "P4/mmm", "property": "optical response and colour of a metal", "method": {"name": "r²SCAN", "program": "dft", "known_error": "In our tests on 21 metals, its reflectance near 633 nm missed the measured one by 4 percentage points in the median, but by 19 to 28 in copper, TiN and AuAl₂, and in an earlier test by 38 in VN."}, "notes": ["The spectrum is that of independent particles, without local fields or spin–orbit coupling. The free electrons' damping isn't calculated, but taken as 0.1 eV. The transitions between bands are smeared by 0.1 eV, and their lifetimes, which would smooth peaks and dips, are left out.", "A reflectance is a flat surface's at normal incidence, and the colour is that of its mirror reflection in daylight. They and ε are means over polarisations. The film is free-standing and has that mean ε, and the sunlight is AM1.5G. The sphere is far smaller than the wavelength, and a value for a range is a mean over photon energy. The dip is the lowest clear local minimum from 390 to 750 nm, and its place is only rough.", "The lowest plasmon is taken as the first energy at which ε₁ rises through zero with an ε₂ under 2, or under 5 if that zero is sharp. The strongest peak of energy loss can lie far higher. Over 8 eV ε₁ often grazes zero, so the plasmon can be many eV wide, and another zero could have counted. Its energy hasn't been tested against measurement."], "structure": {"cell": {"a": 3.364, "c": 6.561}, "sites": [["Zr", "2g", 0, 0, 0.2457], ["W", "1c", 0.5, 0.5, 0], ["Pt", "1d", 0.5, 0.5, 0.5]], "relaxed_in": "r²SCAN", "starting_structure": "a guess, made by putting other elements into a known structure and scaling its cell"}, "values": {"unscreened_plasma_energy_of_free_electrons_eV": 4.79, "least_unscreened_plasma_energy_over_polarisations_eV": 4.14, "polarisation_of_plasmon_and_onset": "across c", "lowest_plasmon_eV": 12.78, "interband_onset_eV": null, "reflectance_percent": {"450 nm": 61, "550 nm": 60, "633 nm": 57, "650 nm": 57}, "permittivity_at_633_nm": {"ε1": 4.6, "ε2": 29}, "dip_in_reflectance": {"wavelength_nm": 720, "reflectance_percent": 56}, "interband_ε2": {"0.5 eV": 54, "0.75 eV": 48, "1 eV": 37, "1.25 eV": 35, "1.5 eV": 30, "2 eV": 28, "3 eV": 14, "5 eV": 14}, "colour_CIELAB": {"L*": 82, "a*": -3, "b*": -1, "C*": 3}, "sunlight_absorbed_by_an_opaque_piece_percent": 39, "daylight_through_a_10_nm_film_percent": 14, "width_of_hyperbolic_range_eV": 0.0, "absorption_of_a_small_sphere_in_water_um2_per_um3": {"400 to 700 nm": 12, "700 to 1350 nm": 4.4}, "mean_interband_ε2_from_800_to_2500_nm": 40}, "ground_state": {"method": "r²SCAN", "program": "dft", "energy_above_hull_meV_per_atom": 149, "magnetic_order": "none"}, "notes_on_the_results": {"notes": ["The free electrons' plasma energy is 4.79 eV (5.1 across c and 4.1 along c). The plasmon is given for light polarised across c, where the crystal conducts best. That polarisation's ε₁ first rises through zero at 1.24 eV, but with an ε₂ of 37 that is too damped to count as a plasmon. The lowest zero that is sharp, or has little loss, is the plasmon at 12.78 eV.", "Up to 8 eV, the mean ε₂ of the transitions between bands has a local peak of 15 at 4.2 eV. For light polarised across c, the ε₂ of the transitions between bands is already over 1 at 0.3 eV, the lowest energy that is looked at, so no onset is given. A clear window, in which it stays under 1 just above the plasmon, is looked for only where the plasmon lies under 5 eV.", "At 633 nm, depending on the polarisation, it reflects 59% across c and 53% along c, a contrast of 6 points.", "The absorption of a small sphere of it in water has no strong, clear peak between 0.5 and 5 eV, but rises to 39 μm² per μm³ by 5 eV. The sphere's plasmon needs ε₁ near −3.5 and a small ε₂.", "From 3.11 eV to 3.48 eV, ε₁ is negative for one polarisation and positive for another, and that is the widest of several such stretches. But to count as hyperbolic it has to be larger in size than ε₂ in both, and no such range is 0.05 eV wide. Within that stretch it comes nearest at 3.29 eV, where ε is −1.5 + 11i across c and 1.9 + 15i along c."]}, "run_times": {"this_property": ["r²SCAN single point with independent-particle optics (4 atoms, 810 k-points, 405-point k-mesh for the optics, 73 bands, k·p interpolation between the k-points): 45 s on 4 vCPUs (AMD EPYC)."]}}